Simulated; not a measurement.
{"formula": "Ca3Cd2In", "space_group": "Cmmm", "property": "Bader charges", "method": {"name": "r²SCAN, with Bader's analysis of the density", "program": "our DFT code", "known_error": "In our tests on over 100 crystals, our DFT code's and VASP's mean charges of an element differed by 0.01 e in the median, and by about 0.3 e at most, in perchlorates, where our DFT code's match a calculation with all the electrons."}, "notes": ["A Bader charge is not an oxidation state: in a salt it's usually smaller, and in an alloy it also counts how the atoms share the space.", "Our own script averages the atoms' charges, and gives any maximum of the density on a bond between two like atoms of a non-metal or metalloid to those atoms.", "Electrons between the atoms, as in an electride, count as an atom's unless the density has a maximum there."], "values": {"mean_charges_e": {"Ca": 1.31, "Cd": -1.24, "In": -1.45}, "mean_basin_volumes_Å3": {"Ca": 15.8, "Cd": 39.0, "In": 42.2}}, "structure": {"cell": {"a": 5.395, "b": 16.205, "c": 3.837}, "sites": [["Ca", "2a", 0, 0, 0], ["Ca", "4i", 0, 0.3325, 0], ["Cd", "4j", 0, 0.1657, 0.5], ["In", "2c", 0.5, 0, 0.5]], "relaxed_in": "r²SCAN", "starting_structure": "a calculated one from the Alexandria database"}, "ground_state": {"method": "r²SCAN", "program": "our DFT code", "energy_above_hull_meV_per_atom": 4, "magnetic_order": "none"}, "run_times": {"this_property": ["Our DFT code, r²SCAN single point with Bader charges (6 atoms, 486 k-points): 36 s on 4 vCPUs (Intel Xeon)."]}}